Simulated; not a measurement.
{"formula": "KSb3O5", "space_group": "P2_1/c", "property": "relaxed structure and formation energy", "method": {"name": "r²SCAN", "program": "our DFT code", "known_error": "On oxides and halides in our tests, it missed measured formation enthalpies by 0.07 eV per atom and volumes by 1% on average. Its competing phases and elements may have used any of our builds. Put on one zero, their energies agreed within 0.13 meV per atom in nine of ten, but about one magnetic run in fifty ended in another state."}, "notes": ["A learned potential took the relaxation's first steps, and DFT finished it. No distortion of lower symmetry was looked for, except any that an order of spins or orbitals brings, so the crystal may be unstable against one.", "The values with spin–orbit coupling rest on a further run, with no atom moved. All the others leave it out. In our tests on six compounds, our DFT code and VASP differed by 0.01 eV per atom on average in the coupling's effect on the formation energy.", "The hull is built from a list of measured and predicted phases of these elements, in the same method. Most of those were relaxed by a learned potential and then loosely by DFT, which in a few left the potential's cell as it was.", "A label such as Sb1 counts that element's sites, in the structure's order.", "The formation energy is relative to bcc K, rhombohedral Sb and O₂ molecules.", "Our list of phases has no other structure of this formula, so none was compared.", "The gap in r²SCAN is typically 20 to 30% too narrow, by our tests."], "values": {"formation_energy_eV_per_atom": -1.539, "energy_above_hull_meV_per_atom": 0, "cohesive_energy_eV_per_atom": 4.06, "band_gap_eV": 3.48, "gap_is_direct": false, "least_direct_gap_eV": 3.56, "density_g_per_cm3": 4.68, "volume_Å3_per_atom": 19.08, "magnetic_order": "none", "formation_energy_with_spin_orbit_eV_per_atom": -1.528, "band_gap_with_spin_orbit_eV": 3.46, "least_direct_gap_with_spin_orbit_eV": 3.52, "dimensions_of_bonding": 3, "is_polar": false, "nearest_neighbours_Å": {"Sb–O": 1.95, "K–O": 2.7}, "neighbours": {"K": "7 O at 2.70 to 3.03 Å", "Sb1": "4 O at 1.98 to 2.24 Å [SbO₄, all to one side, with angles of 76 to 157°]", "Sb2": "4 O (3 at 1.98 to 2.02 and 1 at 2.60 Å) [SbO₃ trigonal pyramid; 1 more O at 3.01 Å]", "Sb3": "3 O (1 at 1.95, 1 at 1.97 and 1 at 1.99 Å) [SbO₃ trigonal pyramid]", "O1 and O5": "2 Sb at 1.97 to 2.02 Å (112 to 130° apart) and 2 K at 2.82 to 3.00 Å", "O2": "4 Sb (1 at 1.98, 1 at 2.24 and 2 at 2.60 to 2.88 Å, the nearest two 104° apart) and 1 K at 3.03 Å", "O3 and O4": "2 Sb at 1.95 to 2.09 Å (121 to 122° apart) and 1 K at 2.70 to 2.71 Å"}, "shortest_distances_of_other_pairs_Å": {"Sb–Sb": 3.32, "K–Sb": 3.71}, "lowest_mixture_of_other_formulas": [{"formula": "KSb5O8", "space_group": "P-1", "share_of_atoms": 0.778, "formation_energy_eV_per_atom": -1.494, "structure_is_by_analogy": true}, {"formula": "KSbO2", "space_group": "C2/c", "share_of_atoms": 0.222, "formation_energy_eV_per_atom": -1.654, "structure_is_from": "the Materials Project"}], "energy_above_that_mixture_meV_per_atom": -9}, "measured": ["Measured at an unlisted temperature: a = 6.931 Å, b = 13.946 Å, c = 7.860 Å and β = 119.41° (Revue de Chimie Minerale 13, 549, 1976; COD 1542243). The relaxed volume is 3.8% larger. In the measured cell, the relaxed fractional coordinates put every atom within 0.09 Å of its measured place.", "Measured: density 4.84 g/cm³.", "Measured: volume 18.39 Å³/atom (diffraction)."], "structure": {"cell": {"a": 7.051, "b": 14.024, "c": 8.05, "beta": 120.36}, "sites": [["K", "4e", 0.0523, 0.2406, 0.45], ["Sb", "4e", 0.0146, 0.0147, 0.7108], ["Sb", "4e", 0.4599, 0.6019, 0.1364], ["Sb", "4e", 0.4893, 0.6439, 0.5747], ["O", "4e", 0.1775, 0.6312, 0.8953], ["O", "4e", 0.196, 0.0384, 0.5909], ["O", "4e", 0.254, 0.0984, 0.9325], ["O", "4e", 0.3361, 0.6562, 0.2889], ["O", "4e", 0.3917, 0.2252, 0.3623]], "relaxed_in": "r²SCAN", "before_relaxation": {"source": "a measured one from the Crystallography Open Database", "space_group": "P2_1/c", "cell": {"a": 6.931, "b": 13.946, "c": 7.86, "beta": 119.41}, "sites": [["K", "4e", 0.0471, 0.2435, 0.4533], ["Sb", "4e", 0.0128, 0.0132, 0.7147], ["Sb", "4e", 0.4633, 0.6025, 0.1339], ["Sb", "4e", 0.4905, 0.6416, 0.5784], ["O", "4e", 0.183, 0.63, 0.89], ["O", "4e", 0.196, 0.041, 0.59], ["O", "4e", 0.257, 0.094, 0.941], ["O", "4e", 0.33, 0.653, 0.286], ["O", "4e", 0.386, 0.227, 0.36]]}}, "notes_on_the_results": {"notes": ["Through its 4 O, Sb1 shares edges with 2 Sb, and corners with 2 Sb (Sb–O–Sb 113 to 121°). Through its 4 O, Sb2 shares an edge with 1 Sb, and corners with 3 Sb (Sb–O–Sb 113 to 130°). Through its 3 O, Sb3 shares corners with 3 Sb (Sb–O–Sb 121 to 130°). That count leaves out K.", "The relaxed crystal is itself among the listed phases, one from the Materials Project, and the Materials Project or the COD lists a sample in its space group.", "No moments survive from a start with parallel spins.", "The band gap is indirect, from Γ to a point near k = (0.44, 0, 0.1). The least direct gap lies at Γ. Here k is in the reciprocal axes of the conventional cell."]}, "run_times": {"relaxation_and_ground_state": ["The learned potential PET-MAD, first guess at the structure, which DFT may not use (36 atoms): 12 s on 4 vCPUs (AMD EPYC).", "Our DFT code, r²SCAN single point, 2 runs (36 atoms): 20 s (18 k-points, spin-polarised) and 20 s (60 k-points) on 16 vCPUs (AMD EPYC).", "Our DFT code, r²SCAN single point (36 atoms, 12 k-points): 23 s on 4 vCPUs (AMD EPYC).", "Our DFT code, r²SCAN relaxation (36 atoms, 18 k-points, 7 steps): 27 s on 16 vCPUs (AMD EPYC).", "Our DFT code, r²SCAN single point with band energies, 3 runs (36 atoms, 18 k-points): from 17 s (bands at 15 k-points) to 42 s (bands at 81 k-points) on 16 vCPUs (AMD EPYC), summing to 82 s.", "Our DFT code, r²SCAN+SOC single point with band energies (36 atoms, 12 k-points, bands at 14 k-points): 43 s on 16 vCPUs (AMD EPYC).", "Together these used 54 vCPU-minutes."]}}